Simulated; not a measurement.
{"formula": "CsErZnTe3", "space_group": "Cmcm", "property": "electronic permittivity and Born charges", "method": {"name": "HSE06 perturbation theory, with the ions held, on the structure from r²SCAN+rVV10", "program": "our DFT code", "known_error": "In our tests of HSE06 on 19 crystals without moments, the electronic permittivity was typically 2% from the measured one, and at worst 35% too low, but no tested crystal had 4f in the core."}, "notes": ["The indices and the reflectance, at normal incidence, hold well below the gap and above the vibrations, and the polarisability is by Clausius and Mossotti's relation. A single permittivity is a mean over directions, and the single index and the reflectance follow from the mean electronic permittivity. The principal indices are listed lowest first, and the birefringence is their spread.", "Tensors have x along a and y in the plane of a and b, and a Born tensor is that of the atom at its site's listed position, with a row for each direction of the field. An element's sites are numbered in the structure's order.", "The structure's stability wasn't tested in HSE06.", "The values leave out spin–orbit coupling.", "The remaining notes are on the crystal's structure and ground state.", "Er is calculated as trivalent, with its 4f electrons held in the core, so their moment and levels are left out. Its PAW file is pslibrary's, regenerated with an added f projector that was set by agreement with VASP.", "The gap in r²SCAN+rVV10 is typically 20 to 30% too narrow, by our tests.", "With spin–orbit coupling a gap in r²SCAN+rVV10 is usually too narrow, so it needn't be nearer the real one than the gap without.", "The ground state's values with spin–orbit coupling are our DFT code's without it, plus the changes that VASP finds in r²SCAN, since our DFT code can't add it with our PAW files that hold 4f electrons in the core."], "caution": "Some of these results are doubtful; see the notes after them.", "values": {"electronic_permittivity": 5.91, "refractive_index": 2.43, "principal_refractive_indices": [2.174, 2.542, 2.558], "birefringence": 0.385, "reflectance_below_the_gap": 0.174, "electronic_polarisability_Å3_per_formula_unit": 31.2, "electronic_permittivity_tensor": [[6.46, 0, 0], [0, 4.72, 0], [0, 0, 6.54]], "born_charges_e": [{"site": "Cs", "mean": 1.46, "tensor": [[1.12, 0, 0], [0, 1.97, 0], [0, 0, 1.3]]}, {"site": "Er", "mean": 3.48, "tensor": [[4.34, 0, 0], [0, 1.63, 0.41], [0, 0.44, 4.47]]}, {"site": "Zn", "mean": 1.56, "tensor": [[1.99, 0, 0], [0, 0.77, 0], [0, 0, 1.93]]}, {"site": "Te1", "mean": -2.22, "tensor": [[-2.27, 0, 0], [0, -1.17, 0], [0, 0, -3.2]]}, {"site": "Te2", "mean": -2.14, "tensor": [[-2.58, 0, 0], [0, -1.6, 0.06], [0, 0.11, -2.25]]}]}, "structure": {"cell": {"a": 4.353, "b": 16.746, "c": 11.537}, "sites": [["Cs", "4c", 0, 0.2552, 0.25], ["Er", "4a", 0, 0, 0], ["Zn", "4c", 0, 0.5402, 0.25], ["Te", "4c", 0, 0.942, 0.25], ["Te", "8f", 0, 0.3779, 0.5555]], "relaxed_in": "r²SCAN+rVV10", "starting_structure": "a measured one from the Crystallography Open Database"}, "ground_state": {"method": "r²SCAN+rVV10", "program": "our DFT code", "energy_above_hull_meV_per_atom": 0, "magnetic_order_without_4f_moments": "none"}, "notes_on_the_results": {"notes": ["The field's k-mesh was a little too coarse. So HSE06's response is corrected by two thirds of the change that r²SCAN shows from that mesh to a converged one, since HSE06's electronic permittivity changed by about that share in our tests. Uncorrected, the mean electronic permittivity is 5.87.", "The remaining notes are on the crystal's structure and ground state.", "The ground state's band edges weren't searched for again with spin–orbit coupling, so its gap with that may be too wide."]}, "run_times": {"this_property": ["Our DFT code, HSE06 single point (12 atoms, 12 k-points): 59 s on 16 vCPUs (Intel Xeon).", "Our DFT code, HSE06 DFPT permittivity and Born charges with their ground state, 2 runs (12 atoms): 8.2 min (12 k-points) and 3.5 h (60 k-points) on 32 vCPUs.", "Our DFT code, r²SCAN DFPT permittivity and Born charges with their ground state (12 atoms, 12 k-points): 2.8 min on 4 vCPUs (AMD EPYC).", "Our DFT code, r²SCAN DFPT permittivity and Born charges with their ground state, 2 runs (12 atoms): 3.2 min (60 k-points) and 6.8 min (48 k-points, 768-point k-mesh for the field's response in a reduced basis) on 16 vCPUs.", "Together these used 118 vCPU-hours."]}}